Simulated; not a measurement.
{"formula": "AuSbTeO6", "space_group": "P-31c", "property": "orbital make-up of the electronic states", "method": {"name": "r²SCAN, with Löwdin's projections of the states", "program": "our DFT code", "known_error": "In our tests on 61 crystals, our DFT code and VASP agreed within 0.05 eV on a centre and 1 point on a share nine times in ten, but another choice of orbitals often changes a share by 10 to 60% of itself, and typically moves a centre by 0.1 eV, or by 0.3 for an early metal's d and 0.7 for a metal's p."}, "notes": ["Our DFT code projects the states on free atoms' orbitals, made orthogonal by Löwdin's method, and our own script averages over energy, so counts and shares are approximate.", "A shell's centre is the mean energy of the middle 80% of its filled states, over all its element's atoms, and its marks are the means around their 10% and 90% points. Its count includes its share of the bonds, so a formally empty shell has one too.", "What a shell has below the lowest energy that is counted, as in the 2s bands of N, O and F, is left out, so its count can be short.", "Energies are from the Fermi level, and states are counted down to −12 eV, or −17 for Sb 5s and Te 5s. A shell may have gaps between its marks, so its centre is a mean and needn't be a level. Weight in a distant band can pull a mark far out, and the centre too.", "Densities of states are of both spins, and are converged to about 5%, except beside narrow peaks and in dips. Those at the Fermi level are averaged over about 0.1 eV, so beside a steep edge they take in its tail.", "The rest of the states lies in shells that aren't named, such as most elements' outer s, or in no orbital, as between the atoms. Most metals' empty p shells aren't projected on, so their neighbours' counts and shares take in part of that weight.", "These states are calculated without spin–orbit coupling, which would split Au 5d, Sb 5p and Te 5p."], "caution": "Some of these results are doubtful; see the notes after them.", "structure": {"cell": {"a": 5.277, "c": 10.393}, "sites": [["Au", "2b", 0, 0, 0], ["Sb", "2c", "1/3", "2/3", 0.25], ["Te", "2d", "2/3", "1/3", 0.25], ["O", "12i", 0.0077, 0.3809, 0.6454]], "relaxed_in": "r²SCAN", "starting_structure": "a calculated one from the Alexandria database"}, "values": {"filled_shells": {"Au 5d": {"electrons_per_atom": 9.8, "centre_eV": -1.25, "lower_mark_eV": -3.3, "upper_mark_eV": -0.3}, "Sb 5s": {"electrons_per_atom": 0.8, "centre_eV": -10.0, "lower_mark_eV": -12.4, "upper_mark_eV": -7.8}, "Sb 5p": {"electrons_per_atom": 1.1, "centre_eV": -6.57, "lower_mark_eV": -8.0, "upper_mark_eV": -4.6}, "Te 5s": {"electrons_per_atom": 0.8, "centre_eV": -11.65, "lower_mark_eV": -12.6, "upper_mark_eV": -7.9}, "Te 5p": {"electrons_per_atom": 1.3, "centre_eV": -7.28, "lower_mark_eV": -8.0, "upper_mark_eV": -5.3}, "O 2p": {"electrons_per_atom": 4.9, "centre_eV": -4.54, "lower_mark_eV": -7.8, "upper_mark_eV": -2.7}}, "states_at_the_fermi_level_per_eV_per_atom": 0.12, "mean_states_per_eV_per_atom_in_ranges_from_the_fermi_level": {"−1.5 to 0 eV": 0.69, "−0.3 to 0 eV": 0.6, "0 to 0.3 eV": 0.025, "0 to 1.5 eV": 0.038}, "shares_at_the_fermi_level_percent": {"Au 5d": 68, "O 2p": 26, "Te 5s": 1, "Sb 5s": 1, "the rest": 4}, "states_at_the_fermi_level_per_eV_per_atom_of_its_element": {"Au 5d": 0.71, "Sb 5s": 0.006, "Sb 5p": 0.001, "Te 5s": 0.007, "Te 5p": 0.002, "O 2p": 0.046}}, "ground_state": {"method": "r²SCAN", "program": "our DFT code", "energy_above_hull_meV_per_atom": 110, "magnetic_order": "none"}, "notes_on_the_results": {"notes": ["Averaged over about 0.1 eV, the curve that gives the ranges' means has 0.293 at its own Fermi level, so the figures at the Fermi level depend much on how the states are smeared and sampled.", "Within 1.5 eV of the Fermi level the density of states, per eV and atom and averaged over about 0.1 eV, is highest (1.96) at −1.45 eV. It stays above half of that from −1.58 to −1.18 eV, which reaches beyond those 1.5 eV. Unaveraged, it is under 0.002, as in a gap or a very light band, from about −1.15 to −0.75 eV.", "The remaining notes are on the crystal's structure and ground state.", "The ground state's bands, in r²SCAN, touch or overlap only slightly, and that functional can close a real gap.", "Spin–orbit coupling takes the ground state's density of states at the Fermi level from 0.12 to 0.17 per eV per atom."]}, "run_times": {"this_property": ["Our DFT code, r²SCAN single point with density of states (18 atoms, 256 k-points, 1,575-point k-mesh for the density of states): 32 s on 16 vCPUs (AMD EPYC)."]}}